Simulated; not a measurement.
{"formula": "GdCo2SiP", "space_group": "I4mm", "property": "magnetic ground state among collinear orders", "method": {"name": "r²SCAN", "program": "dft", "known_error": "On metals of V to Ni other than oxides and halides in our tests, it told rightly whether a magnet has a net moment or is an antiferromagnet in 82 of 96, made strong magnets' net moments 14% too large on average, and gave moments to 13 of 22 that have no magnetic order. Its competing phases and elements may have used any of our builds. Put on one zero, their energies agreed within 0.13 meV per atom in nine of ten, but about one magnetic run in fifty ended in another state."}, "notes": ["The moments are spins alone, and a site's is that within a sphere whose radius is about 0.4 of its atom's shortest bond.", "The polarisation is averaged over about 0.1 eV.", "Moments that are too large can reverse the polarisation's sign, as they do in iron.", "r²SCAN puts the magnetic metals Cr, Fe and Co too low in energy beside many of their compounds, so one that has been made can seem unstable, most of all where that element is among its competing phases.", "In our tests r²SCAN made most magnetic metals' net moments too large, a few by over half. A weak moment can be several times too large, and even a large one may not be real."], "caution": "Some of these results are doubtful; see the notes after them.", "structure": {"cell": {"a": 3.896, "c": 9.434}, "sites": [["Gd", "2a", 0, 0, 0], ["Co", "4b", 0, 0.5, 0.2456], ["Si", "2a", 0, 0, 0.3675], ["P", "2a", 0, 0, 0.6304]], "relaxed_in": "r²SCAN", "starting_structure": "a calculated one from the Open Quantum Materials Database"}, "values": {"magnetic_order": "ferromagnetic", "kind_of_order_is_decided_in_this_method": true, "net_moment_μB_per_formula_unit": 8.37, "magnetisation_T": 1.36, "site_moments_μB": {"Gd": 7.02, "Co": 0.71, "Si": -0.03}, "spin_polarisation_at_fermi_level_percent": 10, "list_of_orders": [{"order": "parallel spins", "energy_meV_per_magnetic_atom": 0}, {"order": "spins opposed in none of the Co–Co pairs at 2.76 Å, all at 4.71 Å and none of the Co–Gd pairs at 3.03 Å", "energy_meV_per_magnetic_atom": 5.2}, {"order": "spins opposed in none of the Co–Co pairs at 2.76 Å, all at 4.71 Å and all of the Co–Gd pairs at 3.03 Å", "energy_meV_per_magnetic_atom": 6.7}, {"order": "Co opposed to Gd (spins opposed in none of the Co–Co pairs at 2.76 Å, none at 4.71 Å and all of the Co–Gd pairs at 3.03 Å)", "energy_meV_per_magnetic_atom": 9.4}]}, "ground_state": {"method": "r²SCAN", "program": "dft", "energy_above_hull_meV_per_atom": 16}, "notes_on_the_results": {"notes": ["By their coarse meshes of k-points, the list's energies can be several meV off.", "This is the lowest state found from ten collinear starts. The list's distances and energies, per Gd or Co atom, are from rougher runs with fewer k-points, on the structure relaxed from parallel spins. With the two compared states relaxed and with the full k-points, the best other state lies 4.7 meV per Gd or Co atom higher. The list leaves out further states, from +26 up."]}}